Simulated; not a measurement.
{"what": "The passage of one In atom through monolayer 1H-MoS₂ with Nb in place of one Mo.", "series": ["Metals through monolayer 1H-MoS₂ with Nb in place of one Mo (the metal changes)", "In through openings in monolayer 1H-MoS₂ (the opening changes)"], "method": "Plane-wave PAW DFT in our DFT code, with a smooth cutoff about 450 eV, Gaussian smearing of 0.01 eV, a dipole correction and a search for lower electronic states at each minimum and top. Structures, and every value that names no other method, are from r²SCAN+rVV10 on Γ alone, at its own lattice constant. The values of HSE06+rVV10, rev-vdW-DF2, RPBE are single points at those structures, and not their own minima or saddles. HSE06's rVV10 has our DFT code's own fitted damping. RPBE has no dispersion. Each value under energies includes the change that r²SCAN+rVV10 gave on a Γ-centred 3×3 k-mesh. The periodic cell is neutral, with one guest, and the sheet free-standing, with no substrate, metal film or field. Energies are static, with no zero-point or thermal terms, and with collinear spin and no spin–orbit coupling.", "search": "The learned potential PET-MAD-S 1.6 proposed the structures: it dropped the atom on up to ten spots of each face (or of one, where they're alike) and put it at 16 random places in the sheet, all within 2.4 Å of the defect's middle, and relaxed 12 ways through, of which 3 had their minima relaxed in DFT. The minima and tops given here were then relaxed in r²SCAN+rVV10, with every atom free and the cell fixed, the tops by a climbing elastic band. The atom was also dropped into the widest channel in r²SCAN+rVV10 itself. The path is the lowest over all those hops, which may be joined through copies by symmetry. Hops that looked far lower than the highest weren't climbed. No path was tried on which the atom stays behind in place of one of the sheet's, so a lower route may exist. The landings and the path were chosen on the coarser k-mesh. In choosing the deepest minimum, one more within 0.15 eV of the lowest was also compared on the finer one.", "lab_check": "The barriers are unchecked, as we found no measured one for a metal's passage through a known opening. Against related measurements, mostly on supported sheets or bulk crystals, r²SCAN+rVV10 missed two of our marks. Taking a top under the free atom's energy plus 0.3 eV as passable, it gave 4 of 5 reported outcomes (3 of them inferred with DFT's help), but not the only one that was blocked, Au at bilayer silica. For K on graphene it gave a binding 46% (0.46 eV) stronger, and a height just over 7% lower, than those on graphite, against marks of 25% and 7%. It met our marks on 6 bond lengths in graphene's holes (1.2% off on average; 4 are EXAFS fits of N-doped carbon powders) and on adatoms' sites and magnetism (5 of 6 right, but not Co's site).", "known_errors": "The search can miss a lower path or minimum. A second one, with other random starts and twice the effort, moved 5 of 58 random cases' barriers by over 0.1 eV: one down by 0.4 eV (53%), and four up by 8 to 14%. Another learned potential led DFT to a barrier over 0.1 eV lower in 2 of 27 (by 4 to 5%), and to such a deeper minimum in 1 of 28 (by 7% of its binding). Cells about twice as large moved 10 barriers by 0.05 eV on average (1.5% of their mean, but 45% of the smallest), and their binding energies by up to 7%, though the cases that depend most on the k-mesh weren't among them. In 4 cases VASP, on the same structures, differed by up to 0.02 eV in the barrier (at most 8%) and up to 0.13 eV in the binding energy (29% of that one).", "definitions": "A minimum counts if the guest has pulled none of the sheet's atoms from its place and lies within 3.2 Å of the defect's axis, or else only where no other was found. A landing is the lowest such one that an atom dropped from that side relaxed into, which can lie within the sheet, or at which the proposed paths stopped at over 2.1 Å from the middle on that side, if the way from there has the same top. A barrier is the path's top over that landing, so it leaves out the energy to get away again afterwards. The binding energy is the free atom's and the empty sheet's, less that of the deepest minimum that counts, which needn't lie on the path. A height is over the sheet's middle plane, as that lies about the atom. The solid metal is tetragonal In.", "empty_sheet": {"cell": "Mo26S54Nb1", "unstrained_lattice_constant_A": 3.172, "faces_are_alike": true, "widest_straight_channel_radius_to_the_nuclei_A": 1.82, "cell_moment_muB": {"r²SCAN+rVV10": 1.0, "HSE06+rVV10": 1.0, "rev-vdW-DF2": 1.0, "RPBE": 1.0}, "highest_filled_and_lowest_empty_level_from_the_upper_vacuum_eV": {"r²SCAN+rVV10": [-6.12, -5.98], "HSE06+rVV10": [-6.37, -6.03]}, "about": "This is the lowest form that was found from starts near the plain cut. One whose atoms have hopped to other sites could be lower.", "largest_move_as_the_opening_relaxed_A": 0.05}, "free_atom_moment_muB": {"r²SCAN+rVV10": 1.0, "HSE06+rVV10": 1.0, "rev-vdW-DF2": 1.0, "RPBE": 1.0}, "energies": {"barrier_from_above_eV": {"r²SCAN+rVV10": 8.08, "HSE06+rVV10": 7.7, "rev-vdW-DF2": 8.11, "RPBE": 8.41}, "binding_energy_eV": {"r²SCAN+rVV10": 3.29, "HSE06+rVV10": 3.48, "rev-vdW-DF2": 3.18, "RPBE": 2.62}, "top_over_the_free_atom_eV": {"r²SCAN+rVV10": 4.79, "HSE06+rVV10": 4.21, "rev-vdW-DF2": 4.93, "RPBE": 5.79}, "deepest_minimum_over_the_solid_metal_eV": {"r²SCAN+rVV10": -0.64}, "top_over_the_solid_metal_eV": {"r²SCAN+rVV10": 7.43}, "deepest_minimum_over_an_adatom_on_the_perfect_sheet_eV": {"r²SCAN+rVV10": -1.89, "HSE06+rVV10": -2.0, "rev-vdW-DF2": -1.91, "RPBE": -1.95}, "top_over_an_adatom_on_the_perfect_sheet_eV": {"r²SCAN+rVV10": 6.19, "HSE06+rVV10": 5.7, "rev-vdW-DF2": 6.2, "RPBE": 6.46}}, "agreement": {"barrier_from_above": "The 4 functionals span 0.71 eV (9% of r²SCAN+rVV10's value), and agree on the sign.", "binding_energy": "The 4 functionals span 0.86 eV (26% of r²SCAN+rVV10's value), and agree on the sign.", "top_over_the_free_atom": "The 4 functionals span 1.58 eV (33% of r²SCAN+rVV10's value), and agree on the sign."}, "rates": {"about": "log₁₀ of the passages a second of an atom at the upper landing, by Arrhenius's law with an assumed, and not calculated, attempt frequency of 10¹³ per second. It leaves out getting away on the far side, and the atom's leaving by easier ways.", "at_100_C": {"r²SCAN+rVV10": -96.1, "HSE06+rVV10": -91.0, "rev-vdW-DF2": -96.5, "RPBE": -100.6, "spread_in_decades": 9.6}, "at_400_C": {"r²SCAN+rVV10": -47.5, "HSE06+rVV10": -44.6, "rev-vdW-DF2": -47.7, "RPBE": -50.0, "spread_in_decades": 5.3}}, "landing_from_above": {"height_A": 3.7, "nearest_neighbours_A": {"S": [2.85, 2.85, 2.85]}, "guest_hirshfeld_moment_muB": 0.0, "guest_bader_charge_e": 0.73, "largest_move_of_a_sheet_atom_A": 0.03, "cell_moment_muB": {"r²SCAN+rVV10": 0.0, "HSE06+rVV10": 0.0, "rev-vdW-DF2": 0.0, "RPBE": 0.0}, "highest_filled_and_lowest_empty_level_from_the_upper_vacuum_eV": {"r²SCAN+rVV10": [-5.7, -3.96], "HSE06+rVV10": [-5.96, -3.81]}}, "top_of_the_path": {"height_A": -1.26, "nearest_neighbours_A": {"S": [2.25, 2.57], "Mo": [2.52, 2.95], "Nb": [3.22]}, "guest_hirshfeld_moment_muB": 0.0, "guest_bader_charge_e": 0.84, "sheet_bonds_opened": ["Mo–Nb from 3.20 to 4.61 Å", "Mo–S from 2.40 to 3.53 Å", "Mo–S from 2.40 to 4.70 Å"], "sheet_bonds_made": ["Mo–S from 3.96 to 2.72 Å", "Mo–S from 3.96 to 2.50 Å"], "largest_move_of_a_sheet_atom_A": 1.39, "cell_moment_muB": {"r²SCAN+rVV10": 0.0, "HSE06+rVV10": 0.0, "rev-vdW-DF2": 0.0, "RPBE": 0.0}, "highest_filled_and_lowest_empty_level_from_the_upper_vacuum_eV": {"r²SCAN+rVV10": [-5.54, -5.3], "HSE06+rVV10": [-5.83, -5.18]}, "energy_of_bending_the_sheet_alone_eV": 7.45}, "path": {"about": "From above to below, in r²SCAN+rVV10, without the finer mesh. Energies count from the landing from above, and the images' include the smearing's entropy.", "steps": [{"minimum_eV": 0.0, "height_A": 3.7, "nearest_neighbours_A": {"S": [2.85, 2.85, 2.85]}}, {"hop": "climbed", "top_eV": 8.02, "images_height_A": [3.7, 3.83, 3.12, 1.54, 0.2, -1.26, -2.51, -3.83, -3.7], "images_eV": [0.0, 0.23, 2.38, 7.64, 7.8, 8.02, 4.42, 0.21, 0.0], "images_cell_moment_muB": [0, 0, 0, 0, 0, 0, 0, 0, 0]}, {"minimum_eV": 0.0, "height_A": -3.7, "nearest_neighbours_A": {"S": [2.85, 2.85, 2.85]}}], "crosses_this_far_from_the_axis_A": 2.8, "higher_paths_tops_eV": [8.83, 9.08]}, "structures": {"about": "Cartesian positions in Å, from r²SCAN+rVV10, of the guest and of 24 of the sheet's atoms about its way.", "cell": [[14.276, 8.242, 0.0], [-14.276, 8.242, 0.0], [0.0, 0.0, 17.0]], "empty": ["Mo 3.20 -0.01 0.00", "S -3.17 1.83 1.55", "S -3.17 1.83 -1.55", "Nb 0.00 0.00 0.00", "S 1.63 -0.94 1.56", "S 1.63 -0.94 -1.56", "Mo -1.59 2.78 0.00", "S 0.00 1.88 1.56", "S 0.00 1.88 -1.56", "Mo 1.59 2.78 0.00", "Mo 0.00 -5.49 0.00", "Mo -1.61 -2.77 0.00", "S 0.00 -3.66 1.55", "S 0.00 -3.66 -1.55", "Mo 1.61 -2.77 0.00", "S 3.19 -3.68 1.55", "Mo -4.78 -2.76 0.00", "S -3.19 -3.68 1.55", "S -3.19 -3.68 -1.55", "S -4.78 -0.92 1.55", "S -4.78 -0.92 -1.55", "Mo -3.20 -0.01 0.00", "S -1.63 -0.94 1.56", "S -1.63 -0.94 -1.56"], "landing_from_above": ["In 0.00 0.00 3.71", "Mo 3.20 0.01 0.01", "S -3.19 1.84 1.56", "S -3.18 1.83 -1.55", "Nb 0.00 0.00 0.02", "S 1.65 -0.95 1.59", "S 1.62 -0.93 -1.55", "Mo -1.61 2.77 0.01", "S 0.00 1.90 1.59", "S 0.00 1.87 -1.55", "Mo 1.61 2.77 0.01", "Mo 0.00 -5.50 0.00", "Mo -1.59 -2.78 0.01", "S 0.00 -3.68 1.56", "S 0.00 -3.67 -1.55", "Mo 1.59 -2.78 0.01", "S 3.19 -3.68 1.56", "Mo -4.76 -2.75 0.00", "S -3.19 -3.68 1.56", "S -3.18 -3.67 -1.56", "S -4.78 -0.92 1.56", "S -4.77 -0.91 -1.56", "Mo -3.20 0.01 0.01", "S -1.65 -0.95 1.59", "S -1.62 -0.93 -1.55"], "top_of_the_path": ["In -1.89 -2.06 -1.54", "Mo 3.13 0.00 -0.02", "S -3.16 1.86 1.47", "S -3.26 2.17 -1.64", "Nb -0.03 0.21 -0.22", "S 1.48 -0.95 1.44", "S 1.62 -1.00 -1.65", "Mo -1.61 2.90 -0.03", "S -0.03 1.90 1.51", "S 0.05 2.18 -1.64", "Mo 1.61 2.84 0.03", "Mo 0.40 -5.71 0.05", "Mo -1.53 -4.15 -0.17", "S 0.15 -3.77 1.51", "S 0.37 -4.00 -1.67", "Mo 1.69 -2.82 -0.04", "S 3.21 -3.69 1.58", "Mo -4.86 -2.73 -0.16", "S -3.27 -3.68 1.41", "S -3.52 -4.03 -1.77", "S -4.67 -0.89 1.36", "S -4.86 -0.86 -1.73", "Mo -3.26 0.23 -0.28", "S -1.63 -0.85 1.08", "S -1.60 0.03 -2.32"]}, "run_times": ["relaxation with r²SCAN+rVV10 in our DFT code (3 atoms): 6 s on 8 vCPUs (AMD EPYC).", "starting structures, relaxed by the learned potential PET-MAD-S 1.6 (81 atoms): 45 s on 4 vCPUs (AMD EPYC).", "r²SCAN+rVV10 relaxations in our DFT code, with searches for lower electronic states, 11 runs (81 to 82 atoms): 113 to 330 s each on 16 vCPUs (AMD EPYC, AMD EPYC 9755, Intel Xeon).", "a search for resting places and paths, by the learned potential PET-MAD-S 1.6 (82 atoms): 1,050 s on 8 vCPUs (AMD EPYC).", "r²SCAN+rVV10 climbing elastic band in our DFT code, with a search for lower electronic states at its top, 4 runs (82 atoms): 548 to 2,025 s each on 16 vCPUs (AMD EPYC, Intel Xeon).", "single points in our DFT code, with searches for lower electronic states, by r²SCAN+rVV10, rev-vdW-DF2, RPBE, 5 runs (1 to 82 atoms): 237 to 1,368 s each on 16 vCPUs (AMD EPYC, Intel Xeon, Intel Xeon 6975P-C).", "HSE06+rVV10 single point in our DFT code, started from r²SCAN+rVV10's, with searches for lower electronic states, 3 runs (1 to 82 atoms): 30 to 68 s each on one H100.", "single points in our DFT code, with searches for lower electronic states, by r²SCAN+rVV10 (81 atoms): 677 s on 16 vCPUs (Intel Xeon).", "HSE06+rVV10 single point in our DFT code, started from r²SCAN+rVV10's, with searches for lower electronic states (81 atoms): 78 s on one H200.", "r²SCAN+rVV10 relaxation of the solid metal in our DFT code (1 atoms): 17 s on 8 vCPUs (AMD EPYC)."]}